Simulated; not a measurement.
{"formula": "Ge2Se3S", "space_group": "Cm", "property": "surface energy and band edges", "of": {"face": "(1 0 0)", "terminations": ["Se, with S at 0.08 Å beneath it as cut", "2 Se, with 2 Ge at 1.19 Å beneath it as cut"]}, "method": {"name": "r²SCAN+rVV10 on a slab", "program": "dft"}, "notes": ["The cut breaks no bond between nearest neighbours.", "The slab's two sides differ, so its energy and stress are their means, and any pair of numbers is in the order of the terminations.", "The slab is bare and stoichiometric. A learned potential (PET-OMat) chose its cut.", "The remaining notes are on the crystal's structure and ground state.", "The gap in r²SCAN+rVV10 is typically 20 to 30% too narrow, by our tests."], "caution": "Some of these results are doubtful; see the notes after them.", "structure": {"cell": {"a": 10.997, "b": 6.062, "c": 6.196, "beta": 124.58}, "sites": [["Ge", "4b", 0, 0.2476, 0], ["Se", "2a", 0.1346, 0, 0.355], ["Se", "2a", 0.3659, 0, 0.081], ["Se", "2a", 0.6286, 0, 0.9065], ["S", "2a", 0.8751, 0, 0.6771]], "relaxed_in": "r²SCAN+rVV10", "starting_structure": "a calculated one from the Open Quantum Materials Database", "slab": {"atoms": 36, "thickness_A": 27.2, "surface_cell": {"a": 6.06, "b": 6.2, "gamma": 90.0}}}, "values": {"mean_surface_energy_J_per_m2": null, "ionisation_energy_eV": null, "electron_affinity_eV": null}, "ground_state": {"method": "r²SCAN+rVV10", "program": "dft", "energy_above_hull_meV_per_atom": 43, "magnetic_order": "none"}, "notes_on_the_results": {"notes": ["As cut, the slab has an electric field inside, from a polar cut or from charge that passes between its sides, and it wasn't relaxed. Another termination of this face needn't have one. Such a field tilts a slab's levels, and makes its energy depend on its thickness. So its figures are unreliable, and none is given as a value."], "on_the_method": {"known_error": "None applies, since it gives no value."}}, "run_times": {"this_property": ["The learned potential PET-OMat, first guess at the structure, which DFT may not use (6 atoms): 16 s on 4 vCPUs (AMD EPYC).", "The learned potential PET-OMat, screening and relaxations of candidate slabs, 5 runs (at most 128 atoms): from 44 s (1 face) to 3.4 min (13 faces) on 16 vCPUs, summing to 7.5 min.", "r²SCAN+rVV10 single point, 8 runs (cell with vacuum): from 7 s (24 atoms, 16 k-points) to 39 s (42 atoms, 12 k-points) on 16 vCPUs, summing to 2.7 min.", "r²SCAN+rVV10 single point, 8 runs: from 16 s (6 atoms, 96 k-points) to 55 s (18 atoms, 16 k-points, cell with vacuum) on 4 vCPUs (Intel Xeon), summing to 4.0 min.", "r²SCAN+rVV10 relaxation in a fixed cell, 4 runs (9 k-points, cell with vacuum): from 25 s (18 atoms, 5 steps) to 69 s (42 atoms, 5 steps) on 16 vCPUs (Intel Xeon), summing to 2.7 min.", "r²SCAN+rVV10 single point with band energies, 2 runs (cell with vacuum): 42 s (24 atoms, 16 k-points, bands at 13 k-points) and 99 s (42 atoms, 8 k-points, bands at 15 k-points) on 16 vCPUs (Intel Xeon).", "r²SCAN+rVV10 single point with band energies, 2 runs (6 atoms, bands at 1 k-point): 18 s (48 k-points) and 22 s (108 k-points) on 4 vCPUs (Intel Xeon).", "HSE06 single point with band energies (6 atoms, 108 k-points, bands at 2 k-points): 59 s on 16 vCPUs (Intel Xeon).", "HSE06 single point, 2 runs (4 k-points, cell with vacuum): 29 s (30 atoms) and 40 s (18 atoms) on 16 vCPUs.", "Together these used 5.0 vCPU-hours.", "These runs were for 5 cuts of its faces together."]}}